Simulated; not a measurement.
{"property": "binding energies and charge levels of a defect pair", "host": "silicon", "formula": "Si", "space_group": "Fd-3m", "defect": "Te on a site of Si next to an interstitial H", "symbol": "Te_Si–H_i", "method": "The defects' values and the gaps are calculated by DFT, and not measured. The main ones are the hybrid HSE06's, with r²SCAN's beside them where those were obtained. The program is the DFT code, a plane-wave PAW code, at 420 eV, with one mean-value k-point in each supercell. In every functional the cell is held at r²SCAN's lattice, and the host's sites and the distances between them are r²SCAN's. At each charge r²SCAN relaxed many starts in the small cell (sites, bonds made or broken, spins and random moves), and the best of those in the main cell. HSE06 then relaxed the best few at the charges that might be stable, with further starts where a carrier might settle on one atom. In the main cell the lowest states' energies add r²SCAN's change from that k-point to a 2×2×2 mesh. Charged cells have Kumagai and Oba's correction (Phys. Rev. B 89, 195205), by our own code, with the static permittivity. Band edges are the perfect crystal's in the same functional, a hybrid's from a coarse mesh plus r²SCAN's change to a fine one, and they aren't shifted to the measured gap. As a check of the size, r²SCAN's lowest structures were relaxed again in the large cell. There is no spin–orbit coupling, dispersion term or vibrational energy. Each run's spin is collinear and fixed. Open shells with no net spin were tried only on dangling bonds in a covalent crystal, or where some moments had turned over by themselves. Holes on separate anions were mostly tried only with parallel spins, so their net spin is undecided.", "known_error": "Against 60 measured levels of pairs, most of them in Si and none a deep one in an oxide, this method's HSE06 missed by 0.09 eV on average and by at most 0.42, so close levels or spins may be in the wrong order, and 14 of the 60 came out metastable or at or beyond a band's edge. Against 18 measured binding energies HSE06 missed by 0.21 eV on average and by at most 0.74, nearly always binding too strongly. Other functionals' values weren't checked against measurements. Levels in wide-gap oxides and nitrides are probably less sure, since they move with the share of exact exchange. The large cell moved about 95% of r²SCAN's levels and bindings by 0.09 eV or less, though it tends to move a layered host's further. Searching 61 defects again, with three times the random moves, found a lower state in HSE06 for 5 of them, by 0.2 to 0.5 eV, and at 7 of 183 stable charges.", "definitions": "The two parts are nearest neighbours of their kinds of site, and an interstitial lies beside its partner or on an atom beside it. A binding energy is the separate parts' energy less the pair's, so it's positive where they attract. At a fixed charge the parts share it in the cheapest way that their counted states allow, which may leave a hole (h⁺) or an electron (e⁻) to the crystal. At a given Fermi level each has its own stable charge, and electrons come and go at that level. A neutral defect is the lowest of its neutral state and its charged ones with their carriers given to the crystal, at the band's edge or self-trapped. Each charge has the lowest sites, shape and spin that were found for it, so a level may join states on unlike sites. Levels are thermodynamic. Stable charges, structures and unlabelled values are HSE06's. A level at or just beyond an edge is of a localised state, and may lie inside the real gap, above all where HSE06's is too narrow. Another functional's values are for the same charges, from its own valence band, and may lie outside its own gap. They're left out where no such state was obtained in it, or its lowest isn't counted. A state isn't counted if a carrier has over 30% of its weight spread on the far half of the atoms, so shallow, hydrogen-like levels are missing, and such a donor or acceptor shows as charged across the gap. Nor is one in which the host breaks down at an extreme charge, by joining its anions with more holes than the parts bring or by further atoms leaving their sites, though most that have a milder charge's shape do count, as do most pairs with v_O at +2. Such states weren't searched in full. A state's energy is its cell's less the perfect cell's, with its electrons exchanged at the valence band's top and no reservoir for its atoms. Its nearest atoms are in Å from its middle. An atom's moment is the spin in its share of the cell, which can be a neighbour's dangling bond's. A small v is a vacancy.", "notes_with_values_in_HSE06_unless_they_name_another_method": [], "band_gap_eV": {"HSE06": 1.14, "r2SCAN": 0.77}, "binding_energies": {"at_fixed_charge": [{"reaction": "Te_Si(+2) + H_i(-1) → Te_Si–H_i(+1)", "binding_eV": {"HSE06": 1.99, "r2SCAN": 1.91, "r2SCAN_in_the_large_cell": 1.9}}], "by_fermi_level_in_HSE06": [{"fermi_level": "the valence band's top", "reaction": "Te_Si(+2) + H_i(+1) + 2 e⁻ → Te_Si–H_i(+1)", "binding_eV": {"HSE06": 0.4}}, {"fermi_level": "mid-gap", "reaction": "Te_Si(+2) + H_i(+1) + 2 e⁻ → Te_Si–H_i(+1)", "binding_eV": {"HSE06": 1.54}}, {"fermi_level": "the conduction band's bottom", "reaction": "Te_Si(0) + H_i(-1) → Te_Si–H_i(+1) + 2 e⁻", "binding_eV": {"HSE06": 1.45}}], "between_neutral_defects_in_HSE06": {"binding_eV": {"HSE06": 1.95}, "with_their_carriers_in_the_crystal": ["Te_Si–H_i(+1)"]}}, "stable_charges_in_HSE06": [1], "charge_transition_levels": [], "parts_alone": {"Te_Si": {"stable_charges_in_HSE06": [2, 1, 0], "charge_transition_levels": [{"transition": "(+2/+1)", "above_valence_band_eV": {"HSE06": 0.74, "r2SCAN": 0.4, "r2SCAN_in_the_large_cell": 0.4}, "below_conduction_band_in_HSE06_eV": 0.41}, {"transition": "(+1/0)", "above_valence_band_eV": {"HSE06": 1.01, "r2SCAN": 0.68, "r2SCAN_in_the_large_cell": 0.66}, "below_conduction_band_in_HSE06_eV": 0.13}]}, "H_i": {"stable_charges_in_HSE06": [1, -1], "charge_transition_levels": [{"transition": "(+1/-1)", "above_valence_band_eV": {"HSE06": 0.8, "r2SCAN": 0.56, "r2SCAN_in_the_large_cell": 0.56}, "below_conduction_band_in_HSE06_eV": 0.35}], "levels_of_metastable_charges_between": [{"transition": "(+1/0)", "above_valence_band_eV": {"HSE06": 0.95, "r2SCAN": 0.62, "r2SCAN_in_the_large_cell": 0.59}, "below_conduction_band_in_HSE06_eV": 0.2}, {"transition": "(0/-1)", "above_valence_band_eV": {"HSE06": 0.64, "r2SCAN": 0.5, "r2SCAN_in_the_large_cell": 0.52}, "below_conduction_band_in_HSE06_eV": 0.5}]}}, "states": [{"method": "HSE06, with r²SCAN's change to the finer mesh in its energy", "charge": 1, "stable_for_fermi_levels_eV": [0.0, 1.14], "net_spin_μB": 0, "structure": "One Te lies on a 4-fold site of Si, with 4 Si at 2.59 to 3.10 Å. One H lies between the sites, with 1 Si at 1.52 Å. Those two atoms are 4.62 Å apart.", "energy_eV": {"HSE06": -6362.897}, "of_which_Kumagai_Oba_correction_eV": 0.158, "nearest_atoms": ["Te 1.34 -1.33 1.33", "H -1.34 1.33 -1.33", "Si -0.45 0.46 -0.46", "Si -2.74 -0.04 -2.75", "Si -2.74 2.75 0.04", "Si 0.04 2.75 -2.75", "Si 2.88 0.07 2.87", "Si 2.88 -2.87 -0.07", "Si -0.07 -2.87 2.87", "Si -4.06 1.34 -1.34", "Si -1.34 1.34 -4.07", "Si -1.34 4.07 -1.34", "Si -1.41 -1.44 -1.41", "Si -1.41 1.41 1.44", "Si 1.45 1.41 -1.41"]}], "search": {"charges_tried": [-3, -2, -1, 0, 1, 2, 3, 4, 5], "r2SCAN_relaxations_in_the_small_cell": 408, "r2SCAN_relaxations_in_the_main_cell": 26, "HSE06_relaxations": 3}, "host_crystal": {"lattice": "relaxed in r²SCAN", "primitive_cell_Å": ["0.0000 2.7221 -2.7221", "-2.7221 -2.7221 0.0000", "0.0000 2.7221 2.7221"], "atoms_Å": ["Si -2.0415 0.6805 -2.0416", "Si -0.6805 2.0416 2.0416"], "static_permittivity_in_r2SCAN_xx_yy_zz": [11.7, 11.7, 11.7], "supercells": {"small": {"atoms": 64, "nearest_image_Å": 10.9}, "main": {"atoms": 216, "nearest_image_Å": 16.3, "matrix": [[-3, -6, -3], [-3, 0, 3], [-3, 0, -3]], "k_point": [0.23, -0.23, -0.25]}, "large": {"atoms": 512, "nearest_image_Å": 21.8}}}, "run_times": ["search of many r²SCAN relaxations, four at a time, in the small cell, 13 runs (64 to 65 atoms): 454 to 953 s each on 16 vCPUs (AMD EPYC).", "r²SCAN relaxation, in the main cell, 27 runs: 70 to 407 s each on 8 vCPUs (AMD EPYC, Intel Xeon).", "HSE06 band edges, in the primitive cell (2 atoms): 7 s on 32 vCPUs (AMD EPYC).", "r²SCAN band edges, in the primitive cell, 2 runs (2 atoms): 6 to 14 s each on 32 vCPUs (AMD EPYC).", "HSE06 relaxation, in the main cell, 4 runs: 7 to 21 s each on one H100.", "r²SCAN single point, in the main cell on 2×2×2 k-points, 11 runs: 87 to 303 s each on 16 vCPUs (AMD EPYC).", "r²SCAN single point, in the main cell, 3 runs: 71 to 141 s each on 8 vCPUs (AMD EPYC).", "r²SCAN relaxation, in the large cell: 113 s on 32 vCPUs (AMD EPYC).", "r²SCAN relaxation, in the large cell, 3 runs: 10 to 19 s each on one H100."]}